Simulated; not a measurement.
{"material": "amorphous SiO₂/largely crystalline HfO₂ with an oxide layer of 75% Al and 25% Ca", "family": "dipole layers between amorphous silica and largely crystalline hafnia", "design": {"dopant": "Ca", "codopant": "Al", "share": 75}, "added_cations_1e14_per_cm2": {"Al": 5.44, "Ca": 1.81}, "method": "Learned potentials made this structure. NEP89 quenched the two films, and PET-MAD relaxed them, and then, with every mass set to 25 u, melted the middle of the stack at 5000 K, held it at 3200 K for 4.5 ps, cooled it to 1400 K in 9 ps and then to 100 K, and relaxed it. r²SCAN at 500 eV (PAW, Γ point, dipole correction) then relaxed it for up to 12 steps, towards 0.12 eV/Å. Atoms tagged 0 stayed where the potentials put them, and those tagged 2 moved as one body. The undoped stacks' and crystalline oxides' values were calculated beforehand in the DFT code, with the same PAW files. A threshold shift is the vacuum step of a blank, which is the same stack with a layer of HfO₂, less this stack's.", "check_against_measurements": "This method missed its check: for six elements, differences between mean shifts were 0.32 V off, where 0.25 was allowed and predicting no change gives 0.44. That supports a large change's direction, and not its size. The other quantities are unchecked. Measured with Al alone, in other stacks: +40 mV for each 10¹⁴/cm² (Suarez-Segovia et al., IEEE Electron Device Letters), and +0.12 V for 0.56 nm of its oxide (Zheng et al., IEEE Transactions on Electron Devices, 2022). No measured shift was compared for Ca.", "limits": "There is no silicon channel, gate metal or fixed charge, and the layer was put at the interface by hand. The potentials have no explicit long-range electrostatics. PET-MAD's energies favour large dipoles more than r²SCAN's do, so it probably exaggerates differences between layers. The slab's free faces can set its gap. The melt's height is fixed by an assumed volume for each oxide, which the added thickness mostly repeats.", "note": "This is one small glass. Its step scatters from glass to glass by 0.6 to 1.2 V, depending on the layer, so only the mean of many is a prediction. A state's shares are as the DFT code divides it among the atoms, and another division would give other shares.", "zero_of_the_shifts": "The blank only adds HfO₂ to HfO₂, which should shift nothing, yet its vacuum step lies 0.26 ± 0.05 V from that of the stack with no layer, for an unknown cause. So the zero of these shifts is unsure by about that much, and those from the blank were mostly more negative than the measured ones. This layer's mean shift is negative from the blank and positive from the stack with no layer, so the calculation doesn't show which way it moves a threshold.", "threshold_shift_of_all_cells_V": {"mean": -0.211, "standard_error": 0.076, "cells": 126, "mean_from_the_stack_with_no_layer": 0.06}, "r2SCAN": {"vacuum_step_hafnia_less_silica_eV": -3.29, "slab_gap_eV": 2.791, "highest_filled_state_shares": {"Si": 0.02, "O": 0.95, "Hf": 0.0, "Ca": 0.02, "Al": 0.01}, "lowest_empty_state_shares": {"Si": 0.0, "O": 0.39, "Hf": 0.61, "Ca": 0.0, "Al": 0.0}, "threshold_shift_V": 1.781, "largest_force_left_eV_per_angstrom": 0.067, "dopants": {"Al": {"effective_coordination_number": 3.92, "oxygen_bond_angstrom": 1.773, "share_of_its_oxygens_on_Si": 0.35, "share_of_its_oxygens_on_Hf": 0.53}, "Ca": {"effective_coordination_number": 3.89, "oxygen_bond_angstrom": 2.247, "share_of_its_oxygens_on_Si": 0.62, "share_of_its_oxygens_on_Hf": 0.5}}, "Si_O_Si_bridges": 42, "oxygens_on_one_Si": 12, "O_O_bonds": 0}, "structure_from_the_learned_potentials": {"cell_angstrom": [10.5, 10.5, 29.0], "elements": "Si O O O O O O Si O Si O O Si O Si Si O O O O O O O Si O Si Si Si O Si O O Si O Si O O O Si Si O O O O O O Si Si O O O O O O Si Si O O O O O Si Si O O O O Si O Si O Si O Hf Hf O Hf Hf Hf O O Hf Hf O O Hf Hf O Hf O O O O O O O Hf O Hf Hf O O O Hf O O O O O O Hf O O Hf O O O Hf O O O Hf O O O Hf O Hf O O O O O O O Hf Hf O Hf Hf O O O O O Ca O Al Al O Al O Ca O O O O O O Al Al Al O", "tags": "0001010101010001011001101010100111000001011010011110001100101100101111101222212122212212112121222111122122112211111112222221122111212121122121111111111111111111111", "positions_angstrom": [[4.192, 7.309, 6.457], [10.113, 2.678, 7.133], [5.676, 0.878, 5.335], [3.773, 4.743, 12.187], [7.445, 2.252, 6.841], [4.308, 7.176, 12.528], [2.158, 2.069, 6.612], [5.964, 9.741, 11.31], [2.629, 6.923, 6.23], [0.476, 0.938, 15.94], [1.363, 6.406, 8.558], [2.188, 6.638, 11.002], [7.486, 5.762, 8.792], [6.693, 7.176, 8.679], [5.198, 10.013, 6.154], [8.293, 0.307, 9.965], [8.448, 8.192, 6.591], [7.751, 5.287, 10.296], [1.274, 9.801, 12.228], [10.499, 6.681, 6.19], [5.989, 3.708, 5.468], [2.816, 2.602, 11.074], [0.75, 8.691, 9.974], [3.377, 1.341, 7.408], [3.166, 0.267, 13.974], [1.363, 6.176, 6.93], [0.458, 10.04, 10.857], [5.959, 2.256, 6.218], [4.685, 0.02, 11.936], [1.162, 3.162, 7.294], [6.44, 9.789, 7.176], [9.55, 4.06, 11.887], [0.931, 7.029, 10.037], [9.373, 10.357, 11.104], [8.837, 1.728, 7.438], [5.156, 6.067, 6.098], [8.263, 9.516, 8.994], [6.666, 4.734, 7.838], [5.213, 7.354, 9.296], [2.576, 7.716, 15.571], [4.788, 8.552, 5.551], [4.479, 2.378, 13.132], [4.628, 6.105, 10.118], [4.737, 2.256, 7.318], [6.815, 0.436, 10.571], [1.644, 3.34, 8.849], [6.424, 5.077, 6.244], [4.581, 0.773, 13.365], [5.752, 0.322, 14.376], [2.021, 3.3, 13.499], [1.547, 7.291, 16.744], [8.926, 6.031, 8.108], [8.643, 1.626, 9.046], [3.774, 10.405, 6.824], [3.25, 3.243, 12.487], [8.952, 5.453, 11.439], [4.245, 7.67, 8.055], [7.83, 5.786, 5.743], [5.368, 8.657, 10.259], [1.404, 4.589, 6.607], [1.804, 8.607, 14.469], [1.772, 10.041, 13.724], [8.938, 6.659, 6.598], [8.978, 0.225, 6.826], [9.385, 1.278, 15.958], [2.813, 1.052, 8.905], [10.092, 6.426, 10.715], [1.993, 2.06, 9.835], [0.84, 1.04, 10.324], [3.674, 6.183, 11.443], [8.254, 6.193, 12.731], [8.029, 9.513, 7.384], [6.133, 7.664, 14.49], [9.508, 1.525, 23.238], [4.26, 9.358, 22.137], [0.761, 7.919, 23.661], [6.009, 1.523, 23.238], [0.734, 3.239, 18.13], [9.508, 6.774, 23.237], [4.42, 9.573, 20.01], [2.51, 8.242, 21.844], [7.758, 9.361, 22.14], [2.509, 6.771, 23.234], [4.073, 4.292, 19.995], [0.756, 5.478, 23.604], [0.759, 4.108, 22.135], [9.455, 5.901, 19.499], [7.754, 5.481, 23.61], [2.69, 0.231, 19.552], [0.652, 9.924, 19.849], [7.76, 2.673, 23.664], [2.141, 2.103, 19.041], [6.009, 2.994, 21.849], [0.816, 7.005, 19.559], [7.76, 7.922, 23.664], [4.258, 7.919, 23.663], [7.757, 4.111, 22.138], [1.314, 2.248, 16.453], [7.662, 7.705, 17.242], [6.188, 0.226, 19.41], [7.745, 9.556, 20.1], [2.509, 2.991, 21.843], [4.257, 2.67, 23.662], [4.387, 8.284, 18.099], [7.754, 0.232, 23.613], [9.497, 0.272, 21.653], [9.757, 1.989, 18.641], [10.43, 4.34, 15.369], [0.761, 2.67, 23.662], [2.504, 0.267, 21.652], [2.368, 5.726, 19.598], [7.722, 9.278, 15.675], [7.596, 6.828, 19.299], [3.985, 3.132, 18.282], [8.244, 6.39, 15.686], [6.017, 6.24, 17.365], [0.908, 10.171, 16.813], [0.759, 9.358, 22.136], [9.508, 8.246, 21.849], [6.004, 0.27, 21.652], [0.756, 0.228, 23.605], [4.259, 4.108, 22.136], [2.506, 5.517, 21.651], [6.197, 9.072, 18.032], [9.099, 9.631, 17.889], [6.009, 6.771, 23.237], [6.003, 5.52, 21.651], [6.029, 5.53, 19.452], [0.7, 4.408, 19.979], [9.528, 7.151, 17.812], [4.259, 0.228, 23.608], [2.341, 4.547, 17.928], [6.01, 8.244, 21.849], [4.456, 1.211, 18.73], [9.496, 5.521, 21.652], [7.87, 2.951, 18.366], [9.255, 0.305, 19.619], [9.508, 2.995, 21.849], [2.509, 1.522, 23.235], [0.566, 8.557, 17.974], [4.258, 5.477, 23.607], [3.225, 6.36, 14.931], [7.864, 4.401, 19.973], [9.494, 4.508, 17.951], [0.692, 0.607, 14.356], [10.338, 2.958, 13.499], [4.186, 6.702, 19.304], [7.337, 6.358, 14.144], [9.051, 4.878, 16.184], [5.914, 5.262, 14.543], [6.64, 9.333, 14.202], [3.896, 8.426, 16.209], [2.245, 4.347, 15.409], [2.574, 9.08, 18.456], [4.414, 3.765, 16.448], [5.958, 3.732, 18.49], [7.597, 1.638, 19.969], [6.906, 9.175, 12.488], [7.159, 1.099, 17.632], [4.754, 6.592, 14.079], [5.929, 4.665, 16.231], [8.246, 0.152, 16.616], [7.547, 3.894, 16.444]]}, "structure_after_r2SCAN": {"cell_angstrom": [10.5, 10.5, 29.0], "elements": "Si O O O O O O Si O Si O O Si O Si Si O O O O O O O Si O Si Si Si O Si O O Si O Si O O O Si Si O O O O O O Si Si O O O O O O Si Si O O O O O Si Si O O O O Si O Si O Si O Hf Hf O Hf Hf Hf O O Hf Hf O O Hf Hf O Hf O O O O O O O Hf O Hf Hf O O O Hf O O O O O O Hf O O Hf O O O Hf O O O Hf O O O Hf O Hf O O O O O O O Hf Hf O Hf Hf O O O O O Ca O Al Al O Al O Ca O O O O O O Al Al Al O", "tags": "0001010101010001011001101010100111000001011010011110001100101100101111101222212122212212112121222111122122112211111112222221122111212121122121111111111111111111111", "positions_angstrom": [[4.192, 7.309, 6.457], [10.113, 2.678, 7.133], [5.676, 0.878, 5.335], [3.52, 4.708, 12.02], [7.445, 2.252, 6.841], [4.19, 7.146, 12.509], [2.158, 2.069, 6.612], [5.872, 9.791, 11.297], [2.629, 6.923, 6.23], [0.196, 0.948, 15.75], [1.363, 6.406, 8.558], [2.11, 6.74, 10.975], [7.486, 5.762, 8.792], [6.693, 7.176, 8.679], [5.198, 10.013, 6.154], [8.232, 0.318, 9.947], [8.448, 8.192, 6.591], [7.708, 5.281, 10.301], [1.234, 9.868, 12.057], [10.499, 6.681, 6.19], [5.989, 3.708, 5.468], [2.463, 2.429, 11.189], [0.59, 8.667, 9.878], [3.377, 1.341, 7.408], [2.984, 0.25, 13.917], [1.363, 6.176, 6.93], [0.335, 10.031, 10.726], [5.959, 2.256, 6.218], [4.589, 0.096, 11.902], [1.162, 3.162, 7.294], [6.44, 9.789, 7.176], [9.373, 4.197, 12.097], [0.847, 7.034, 9.996], [9.287, 10.38, 11.122], [8.837, 1.728, 7.438], [5.156, 6.067, 6.098], [8.263, 9.516, 8.994], [6.666, 4.734, 7.838], [5.213, 7.354, 9.296], [2.258, 7.856, 15.546], [4.788, 8.552, 5.551], [4.208, 2.436, 13.144], [4.593, 6.118, 10.119], [4.737, 2.256, 7.318], [6.751, 0.453, 10.547], [1.644, 3.34, 8.849], [6.424, 5.077, 6.244], [4.38, 0.833, 13.327], [5.535, 0.434, 14.378], [1.767, 3.431, 13.499], [1.258, 7.434, 16.752], [8.926, 6.031, 8.108], [8.643, 1.626, 9.046], [3.774, 10.405, 6.824], [2.975, 3.265, 12.461], [8.832, 5.55, 11.478], [4.245, 7.67, 8.055], [7.83, 5.786, 5.743], [5.333, 8.662, 10.271], [1.404, 4.589, 6.607], [1.506, 8.655, 14.362], [1.578, 10.08, 13.589], [8.938, 6.659, 6.598], [8.978, 0.225, 6.826], [9.114, 1.356, 15.748], [2.813, 1.052, 8.905], [10.034, 6.424, 10.738], [1.877, 2.0, 9.777], [0.67, 0.958, 10.025], [3.568, 6.193, 11.379], [8.049, 6.365, 12.679], [8.029, 9.513, 7.384], [5.895, 7.785, 14.564], [9.093, 1.764, 23.179], [3.845, 9.597, 22.078], [0.346, 8.158, 23.602], [5.594, 1.762, 23.18], [0.29, 3.45, 17.774], [9.093, 7.013, 23.178], [4.012, 9.786, 19.957], [2.095, 8.481, 21.786], [7.343, 9.6, 22.081], [2.094, 7.01, 23.175], [3.654, 4.497, 19.929], [0.34, 5.718, 23.545], [0.344, 4.347, 22.076], [9.059, 6.127, 19.459], [7.339, 5.72, 23.552], [2.28, 0.526, 19.508], [0.264, 10.16, 19.824], [7.345, 2.912, 23.605], [1.727, 2.319, 18.865], [5.594, 3.233, 21.79], [0.435, 7.215, 19.507], [7.345, 8.162, 23.606], [3.843, 8.158, 23.604], [7.342, 4.35, 22.079], [1.059, 2.196, 16.337], [7.227, 7.814, 17.138], [5.816, 0.401, 19.336], [7.374, 9.779, 20.042], [2.094, 3.23, 21.784], [3.842, 2.909, 23.604], [3.923, 8.562, 18.085], [7.339, 0.471, 23.554], [9.082, 0.511, 21.594], [9.378, 2.222, 18.521], [10.217, 4.282, 15.807], [0.346, 2.909, 23.603], [2.089, 0.506, 21.593], [1.933, 5.867, 19.499], [7.456, 9.406, 15.699], [7.174, 7.027, 19.236], [3.578, 3.313, 18.216], [7.992, 6.465, 15.603], [5.742, 6.281, 17.257], [0.506, 10.103, 16.528], [0.344, 9.597, 22.077], [9.092, 8.485, 21.79], [5.589, 0.51, 21.594], [0.34, 0.468, 23.547], [3.844, 4.348, 22.077], [2.09, 5.756, 21.592], [5.792, 9.211, 17.982], [8.83, 9.902, 17.878], [5.594, 7.01, 23.178], [5.588, 5.759, 21.592], [5.618, 5.729, 19.363], [0.293, 4.621, 19.888], [9.112, 7.374, 17.766], [3.844, 0.467, 23.549], [1.957, 4.706, 17.811], [5.595, 8.483, 21.79], [4.092, 1.44, 18.748], [9.081, 5.76, 21.593], [7.473, 3.156, 18.381], [8.884, 0.558, 19.552], [9.093, 3.234, 21.79], [2.094, 1.761, 23.177], [0.176, 8.742, 17.922], [3.843, 5.716, 23.548], [2.97, 6.506, 14.939], [7.436, 4.624, 19.957], [9.014, 4.731, 17.968], [0.477, 0.671, 14.159], [10.119, 2.905, 13.513], [3.771, 6.892, 19.147], [7.084, 6.475, 14.063], [8.686, 4.975, 16.198], [5.655, 5.375, 14.482], [6.415, 9.45, 14.211], [3.553, 8.622, 16.165], [2.063, 4.484, 15.35], [2.152, 9.436, 18.353], [4.088, 3.878, 16.374], [5.563, 3.915, 18.445], [7.197, 1.854, 19.941], [6.763, 9.249, 12.533], [6.864, 1.245, 17.608], [4.51, 6.729, 14.114], [5.623, 4.738, 16.151], [7.969, 0.333, 16.572], [7.222, 3.947, 16.37]]}, "run_times": ["melt and quench of 2 cells with the learned potential PET-MAD, 64 runs (163 atoms): 1,989 to 5,285 s each on 4 vCPUs (AMD EPYC, Intel Xeon).", "r²SCAN relaxation, 127 runs (163 atoms): 100 to 832 s each on 16 vCPUs (AMD EPYC, Intel Xeon).", "HSE06 single point, 4 runs (163 atoms): 403 to 799 s each on 16 vCPUs (AMD EPYC, Intel Xeon)."]}